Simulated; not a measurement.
{"step": "CH2NH* → CHNH* + H*", "face": "Mo(110)", "about": "Part of a network of reactions for the thermal atomic layer deposition of Mo on itself. The slab was cut from the crystal at rev-vdW-DF2's lattice (a = 3.149 Å), and is 6.7 Å thick, with its lowest 50% of atoms held. In rev-vdW-DF2's tests of this slab with Cl, CO and an adatom, a finer k-mesh than the energies' moved an energy of adsorption by up to 0.03 eV (1.5%), a wider cell (where the site was the same) by 0.02 eV (0.8%), and more held layers by 0.02 eV (0.9%), where the percentages are of those energies' mean size. ", "method": "Plane-wave PAW DFT in our DFT code. rev-vdW-DF2 made the structures and vibrations, from starts that learned potentials proposed, and r²SCAN+rVV10, optB88-vdW and RPBE are single points on those structures. optB88-vdW is close kin to rev-vdW-DF2, so their agreement shows little, and RPBE has no dispersion, so it binds large fragments too weakly. A star marks what is adsorbed. Each fragment is alone in its cell on a clean face, where a film that grows is crowded and rough. Energies are electronic, with no zero-point energy unless they say so. The slab is Mo64, with its lowest 32 atoms held, in a cell of 1.12 nm² by 22.5 Å, with a dipole correction. Its k-mesh is 2×2 shifted for structures and 3×3 for energies, which are extrapolated from a Gaussian smearing of 0.2 eV. Each energy had a search for lower electronic states. rev-vdW-DF2's also tested for a magnet, and the other methods have spin only where it found one. Wavenumbers are with the slab held still, so by the reduced mass the stretch of a bond to one of its atoms is too low, by up to about half where that atom is much the lighter. Reactants and products are each at their lowest found, and apart, from runs that aren't among those timed here. Free molecules and solids were relaxed in rev-vdW-DF2 too, in cells and meshes of their own, and each method has one cutoff for them and the slab. Atoms count as bonded within 1.22 times the sum of their covalent radii plus 0.1 Å, and hollows of different stacking aren't told apart.", "search": "The learned potential PET-MAD began 18 scans and 40 guesses with the bonds half made, and refined the lowest, which it also tried at 24 other places. DFT tried 3 of the lowest paths, and a lower one may exist. Moves between sites and conformers are taken to be faster than the step. One calculator jumped between all these structures, which is the likely cause of any warning on its trajectory's energy.", "known_errors": ["Against 15 barriers of small molecules on Ru, Rh, Ir and NiAl, derived from measurements (three are those of functionals that match molecular beams, one of them RPBE), the mean absolute error was 0.41 eV (46% of the mean size) in rev-vdW-DF2, 0.50 (55%) in r²SCAN+rVV10, 0.35 (39%) in optB88-vdW and 0.16 (18%) in RPBE. On average rev-vdW-DF2 put the 7 from the gas 0.56 eV (77%) too low, the 5 splittings on the surface 0.29 eV (31%) too low and the 3 recombinations 0.28 eV (22%) too high. In rev-vdW-DF2, 29 differences between them of over 0.2 eV (0.87 on average) were 58% off, and 86% had the right sign. So rev-vdW-DF2 missed our pass mark (0.2 eV and 25%, with differences under 50% off and 85% right in sign). RPBE met it. Trends between faces are barely tested. No measured case had a halogen, a precursor or a large ligand, or was on Mo or a silicide.", "A random 162 steps were searched again on PET-MAD alone, about three times as hard and from another seed. In rev-vdW-DF2 its top was over 0.1 eV lower (about 14% of a typical barrier) in 24, and that much higher in 11. Only 10 of the lower ones were converged saddles that lead to the products, and those were at most 0.5 eV lower.", "As a test of the program alone, VASP made r²SCAN+rVV10 single points on the same structures for 1099 steps of smaller fragments without spin. Its barriers differed from our DFT code's by a mean 0.004 eV (0.6% of their mean size), and by at most 0.03."], "outcome": "The top is a saddle that was converged on DFT's forces, with a negative curvature along its mode. DFT relaxations from its two sides gave the structures before and after it. Those could stop at 0.05 eV/Å, so either may be a shelf and no true minimum.", "top_above_the_reactants_eV": {"rev-vdW-DF2": 0.38, "r²SCAN+rVV10": 0.37, "optB88-vdW": 0.41, "RPBE": 0.41, "range": "0.04 eV, 10% of their mean size (0.04 eV without RPBE)"}, "top_above_the_free_molecule_eV": {"rev-vdW-DF2": -2.29, "r²SCAN+rVV10": -2.55, "optB88-vdW": -2.16, "RPBE": -1.36, "range": "1.19 eV, 57% of their mean size (0.39 eV without RPBE)", "signs": "agree"}, "reaction_energy_eV": {"rev-vdW-DF2": -0.63, "r²SCAN+rVV10": -0.72, "optB88-vdW": -0.6, "RPBE": -0.58, "range": "0.14 eV, 22% of their mean size (0.12 eV without RPBE)", "signs": "agree"}, "rates": {"about": "By transition-state theory, at kT/h over the highest in free energy of the top and the two sides, with no tunnelling, diffusion or count of equivalent paths. Where two fragments meet, a constant is per site, and is to be multiplied by both coverages. The adsorbate's atoms vibrate harmonically on a rigid slab, with imaginary modes and those under 50 cm⁻¹ raised to that, which understates the entropy of what is loosely bound.", "°C": [200, 300, 400], "forward": {"rev-vdW-DF2_zero_point_change_to_the_top_eV": -0.12, "rev-vdW-DF2_prefactor_over_the_top_at_300_°C_per_s": "1.3e+13", "log10_rate_constant_per_s": {"rev-vdW-DF2": [10.3, 10.9, 11.3], "r²SCAN+rVV10": [10.4, 11.0, 11.3], "optB88-vdW": [10.0, 10.6, 11.0], "RPBE": [10.0, 10.6, 11.0], "range": [0.4, 0.4, 0.3], "range_without_RPBE": [0.4, 0.4, 0.3]}}, "backward": {"rev-vdW-DF2_zero_point_change_to_the_top_eV": -0.02, "rev-vdW-DF2_prefactor_over_the_top_at_300_°C_per_s": "1.3e+13", "log10_rate_constant_per_s": {"rev-vdW-DF2": [2.6, 4.5, 5.8], "r²SCAN+rVV10": [1.7, 3.7, 5.2], "optB88-vdW": [2.6, 4.5, 5.8], "RPBE": [2.8, 4.6, 5.9], "range": [1.1, 0.9, 0.7], "range_without_RPBE": [0.9, 0.8, 0.6]}}, "from_the_gas": {"about": "Of an ideal gas that is trapped at every collision, and then either leaves or takes this step, on 15 sites a nm².", "collisions_per_site_and_s_at_10_Pa": [15000.0, 14000.0, 13000.0], "log10_chance_per_collision": {"rev-vdW-DF2": [0.0, 0.0, 0.0], "r²SCAN+rVV10": [0.0, 0.0, 0.0], "optB88-vdW": [0.0, 0.0, 0.0], "RPBE": [0.0, 0.0, 0.0], "range": [0.0, 0.0, 0.0], "range_without_RPBE": [0.0, 0.0, 0.0]}}}, "in_rev-vdW-DF2": {"apart": {"CH2NH*": "C to 3 Mo; H to 1 Mo; N to 2 Mo", "CHNH*": "C to 3 Mo; N to 3 Mo", "H*": "H to 3 Mo"}, "along_the_path": {"before": {"eV_against_the_top_on_the_structures_mesh": -0.35, "parting_C1–H2_Å": 1.16, "bonded": "C to 3 Mo; H to 1 Mo; N to 2 Mo"}, "top": {"eV_against_the_top_on_the_structures_mesh": 0.0, "parting_C1–H2_Å": 1.5, "bonded": "C to 3 Mo; H to 1 Mo; N to 3 Mo"}, "after": {"eV_against_the_top_on_the_structures_mesh": -1.03, "parting_C1–H2_Å": 3.22, "bonded": "C to 3 Mo; H to 3 Mo; N to 3 Mo"}}, "at_the_top": {"bonds_to_the_slab_Å": {"C1–Mo(s)": [2.2, 2.27, 2.51], "H2–Mo(s)": [1.81], "N4–Mo(s)": [2.18, 2.21, 2.51]}, "own_bonds_Å": {"C1–H3": 1.1, "C1–N4": 1.44, "N4–H5": 1.03}, "bader_charge_e": -1.04, "bader_charges_e": {"C1": -0.15, "H2": -0.16, "H3": 0.07, "N4": -1.18, "H5": 0.38}, "work_function_eV": {"clean": 4.84, "with_it": 4.34}, "d_band_centre_of_the_bonded_atoms_when_clean_eV": -0.21, "largest_move_of_a_slab_atom_Å": 0.14, "wavenumbers_cm-1": "872i 133 278 303 411 500 615 703 876 990 1092 1239 1655 2985 3328", "structure_Å": "C1 0.00 0.00 1.64; H2 -0.77 -1.28 1.73; H3 0.47 -0.18 2.62; N4 -0.85 1.16 1.60; H5 -1.12 1.51 2.52; Mo(s) 1.45 -0.67 0.02; Mo(s) 0.53 1.88 0.07; Mo(s) -1.36 -0.78 0.10; Mo(s) -2.25 1.86 0.04"}}, "notes": ["No barrier was sought between the gas and its adsorbed state."], "run_times": ["a search for a fragment's poses with the learned potential PET-MAD (69 atoms): 84 s on 16 vCPUs (AMD EPYC).", "a search for a step's saddles with the learned potential PET-MAD (69 atoms): 216 s on 16 vCPUs (AMD EPYC).", "rev-vdW-DF2 search for a saddle and its ends in our DFT code, with the learned potential PET-MAD choosing the steps (69 atoms): 869 s on 16 vCPUs (AMD EPYC).", "rev-vdW-DF2 relaxation of a slab in our DFT code (64 atoms): 29 s on 16 vCPUs (AMD EPYC).", "rev-vdW-DF2 single point on a slab in our DFT code, with a search for lower electronic states, 3 runs (64 to 69 atoms): 19 to 242 s each on 16 vCPUs (AMD EPYC).", "r²SCAN+rVV10 single point on a slab in our DFT code, with a search for lower electronic states, 2 runs (64 to 69 atoms): 113 to 123 s each on 16 vCPUs (AMD EPYC).", "optB88-vdW single point on a slab in our DFT code, with a search for lower electronic states, 2 runs (64 to 69 atoms): 37 to 52 s each on 16 vCPUs (AMD EPYC).", "RPBE single point on a slab in our DFT code, with a search for lower electronic states, 2 runs (64 to 69 atoms): 32 to 33 s each on 16 vCPUs (AMD EPYC).", "rev-vdW-DF2 force constants of an adsorbate by finite differences in our DFT code (69 atoms): 321 s on 16 vCPUs (AMD EPYC)."]}